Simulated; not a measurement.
{"formula": "VPd", "space_group": "P4/mmm", "property": "magnetic moments under pressure", "method": {"name": "r²SCAN, from cells of slightly less and more volume with the shape and atoms relaxed, at 0 K", "program": "dft", "known_error": "In our tests of r²SCAN on three strongly magnetic metals, the net moment's fall with pressure was within 12% of the measured one in two of them, but three times too small in YFe₂, and in 29 crystals whose d ln m/d ln V was 1 or more, another meta-GGA found no magnetic order in half, and typically differed by a factor of two in the rest."}, "notes": ["r²SCAN can give V, Cr or Mn moments that are too large, or that the real metal lacks, and may then make it far too soft. In one test, on ten metals in which a third or more of the atoms were of those elements and had at least 1 μB, three bulk moduli were 24 to 43% below the measured ones, and the rest within 18%.", "The remaining notes are on the crystal's structure and ground state.", "r²SCAN can give a metal moments that are too large, or that the real one lacks, and can choose the wrong order.", "r²SCAN's large moments on V made several metals' volumes over 5% too large in our tests."], "caution": "The crystal's structure or ground state is in some doubt; see the notes after the results.", "structure": {"cell": {"a": 2.736, "c": 3.869}, "sites": [["V", "1a", 0, 0, 0], ["Pd", "1d", 0.5, 0.5, 0.5]], "relaxed_in": "r²SCAN", "starting_structure": "a calculated one from the Alexandria database"}, "values": {"log_moment_slope_with_log_volume": 2.89, "hydrostatic_bulk_modulus_GPa": 144}, "ground_state": {"method": "r²SCAN", "program": "dft", "energy_above_hull_meV_per_atom": 37, "magnetic_order": "antiferromagnetic"}, "notes_on_the_results": {"notes": ["With 2% less and more volume (steps of 0.02 in ln V), and the shape and atoms relaxed, in the same magnetic order, the pressure changes by +2.99 and −2.76 GPa, which is a bulk modulus of 144 GPa. Each 1% of volume changes a by 0.40% and c by 0.19%.", "The integral of the spin density's size, which is 1.11 μB per atom, changes by −6.21% when squeezed and by +5.36% when stretched, so d ln m/d ln V is 2.89.", "The remaining notes are on the crystal's structure and ground state.", "Only estimates put some other structures of this formula higher, so one may still be lower. They rest partly on a stored DFT result in the DFT code's r²SCAN, and partly on a structure that a learned potential relaxed, and DFT didn't.", "In its magnetic order, a distortion strains the crystal by up to 0.8%, which is averaged out in the structure that is given."]}, "run_times": {"this_property": ["r²SCAN relaxation in a fixed cell, 8 runs (4 atoms, 3,456 k-points, spin-polarised, 1 step): 18 to 36 s each on 16 vCPUs (Intel Xeon), summing to 3.6 min."]}}